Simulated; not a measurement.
{"formula": "AgMnS2", "space_group": "C2/m", "property": "surface energy and work function", "of": {"face": "(0 0 1)", "termination": "half a plane of Ag, with S at 2.29 Å beneath it as cut"}, "method": {"name": "r²SCAN on a slab", "program": "dft", "known_error": "In our r²SCAN tests on four faces of Fe and Ni, work functions were 0.25 to 1.0 eV too low, and Fe's mean surface energy matched measurement; other magnets' are untested."}, "notes": ["The slab was started in the crystal's magnetic order, and no other was tried at the face.", "The surface stress is rough: in our test on one face of a metal, it went from 0.8 to 1.9 N/m with the mesh and the thickness.", "The moments are sizes, for each element's outermost atoms, however deep those lie. Each is within a sphere whose radius is about 0.4 of its atom's shortest bond, so a change in that bond at the face changes the value by that alone.", "The cut leaves half of one plane on each side, and a face that ends in a whole plane can have very different values.", "The cut breaks 9.2 Ag–S (2.37 Å) bonds per nm², for the two new faces together.", "The slab is bare and stoichiometric. A learned potential (PET-OMat) chose its cut and starting positions, from which r²SCAN relaxed it. A reconstruction may have been missed, and no other thickness was tried.", "The remaining notes are on the crystal's structure and ground state.", "Without a U, r²SCAN can turn an insulating sulfide or selenide with moments into a metal, as r²SCAN did GaV₄S₈ in our tests, though most such metals had no gap in HSE06 either.", "r²SCAN can give a metal moments that are too large, or that the real one lacks, and can choose the wrong order."], "caution": "The crystal's structure or ground state is in some doubt; see the notes after the results.", "values": {"surface_energy_J_per_m2": 0.89, "work_function_eV": 4.69, "tensile_surface_stress_averaged_over_directions_N_per_m": 1.6, "outer_atoms_move_out_from_slab_middle_A": {"Ag": 0.06}, "moment_within_spheres_of_topmost_atoms_μB": {"Mn": {"least": 3.36, "greatest": 3.71}}, "their_moment_within_spheres_in_the_crystal_μB": {"Mn": 3.64}}, "structure": {"cell": {"a": 5.976, "b": 3.658, "c": 7.672, "beta": 110.24}, "sites": [["Ag", "2a", 0, 0, 0], ["Mn", "2c", 0, 0, 0.5], ["S", "4i", 0.2463, 0, 0.3174]], "relaxed_in": "r²SCAN", "starting_structure": "a calculated one from the Alexandria database", "slab": {"atoms": 32, "thickness_A": 14.4, "surface_cell": {"a": 3.66, "b": 11.95, "gamma": 90.0}}}, "ground_state": {"method": "r²SCAN", "program": "dft", "energy_above_hull_meV_per_atom": 28, "magnetic_order": "antiferromagnetic"}, "notes_on_the_results": {"notes": ["Another cut of this face gives 0.76 J/m², as the mean of its two sides.", "The remaining notes are on the crystal's structure and ground state.", "The crystal's relaxation began in space group R-3m with 4 atoms in the primitive cell, and didn't keep that symmetry.", "The pattern of the opposed spins is in doubt, since the order that was lowest in rougher runs seems to lack a change of structure by which the ground state gained.", "Against the structure on which the magnetic orders were first compared, the lowest one's relaxation strains the crystal by up to 11.9% and shifts atoms by up to 0.22 Å."]}, "run_times": {"this_property": ["The learned potential PET-OMat, first guess at the structure, which DFT may not use (8 atoms): 9 s on 4 vCPUs (AMD EPYC).", "The learned potential PET-OMat, screening and relaxations of candidate slabs, 3 runs (at most 96 atoms): from 38 s (1 face) to 6.8 min (14 faces) on 16 vCPUs, summing to 8.4 min.", "r²SCAN relaxation in a fixed cell, 4 runs (spin-polarised, cell with vacuum): from 36 s (16 atoms, 50 k-points, 9 steps) to 5.0 min (32 atoms, 40 k-points, 8 steps) on 16 vCPUs, summing to 12 min.", "r²SCAN single point, 8 runs (spin-polarised): from 17 s (8 atoms, 1,232 k-points) to 4.8 min (32 atoms, 80 k-points, cell with vacuum) on 16 vCPUs, summing to 12 min.", "r²SCAN single point with band energies (32 atoms, 56 k-points, bands at 20 k-points, spin-polarised, cell with vacuum): 2.0 min on 16 vCPUs (Intel Xeon).", "Together these used 9.1 vCPU-hours.", "These runs were for 4 cuts of its faces together."]}}